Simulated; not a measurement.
{"formula": "Sr2Rh3Sn5", "space_group": "Ibam", "property": "plasma frequency and Fermi velocity", "method": {"name": "r²SCAN", "program": "The DFT code and BoltzTraP2 26.3.1", "known_error": "In our tests on 28 metals, its plasma frequencies missed the measured ones by 13% in the median and were mostly too high, most of all in the magnets Fe and FeSn, at 1.7 and 2.6 times the measured."}, "notes": ["BoltzTraP2 interpolated the bands from 1408 irreducible k-points. The sums over the Fermi surface are at 300 K, without spin–orbit coupling. The plasma frequency is Drude's, unscreened. All electrons are taken to have one mean free path λ, which isn't calculated. Correlations that make electrons heavier are left out."], "values": {"plasma_frequency_eV": 2.43, "rms_fermi_velocity_1e5_m_per_s": 3.02, "resistivity_times_mean_free_path_1e-16_ohm_m2": 27.4, "lowest_plasma_frequency_eV": 2.02, "highest_plasma_frequency_eV": 2.68, "resistivity_times_mean_free_path_along_best_axis_1e-16_ohm_m2": 22.3, "resistivity_times_mean_free_path_along_worst_axis_1e-16_ohm_m2": 37.5}, "structure": {"cell": {"a": 10.938, "b": 13.292, "c": 6.332}, "sites": [["Sr", "8j", 0.2277, 0.3542, 0], ["Rh", "4a", 0, 0, 0.25], ["Rh", "8j", 0.099, 0.64, 0], ["Sn", "4b", 0.5, 0, 0.25], ["Sn", "8g", 0, 0.2189, 0.25], ["Sn", "8j", 0.1702, 0.0856, 0]], "relaxed_in": "r²SCAN", "starting_structure": "a calculated one from the Alexandria database"}, "ground_state": {"method": "r²SCAN", "program": "dft", "energy_above_hull_meV_per_atom": 19, "magnetic_order": "none"}, "notes_on_the_results": {"notes": ["The plasma frequency is 2.68 eV along b, 2.52 along c and 2.02 along a, with a root mean square of 2.43. On their own k-mesh, these sums have 0.57 states per eV and atom at the Fermi level.", "The resistivity times λ is 22.3 × 10⁻¹⁶ Ω m² along b, 26.2 along c and 37.5 along a, with a harmonic mean of 27.4."]}, "run_times": {"this_property": ["r²SCAN single point with band energies, 10 runs (20 atoms, 135 k-points): from 13 s (bands at 38 k-points) to 3.6 min (bands at 704 k-points) on 16 vCPUs, summing to 17 min.", "BoltzTraP2, band interpolation and Boltzmann transport, 5 runs (20 atoms, 8 bands): from 3 s (38 irreducible k-points) to 16 s (1,408 irreducible k-points) on 4 vCPUs (AMD EPYC), summing to 31 s.", "Together these used 4.6 vCPU-hours."]}}